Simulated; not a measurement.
{"series": "Capture at the (0/-1) level of Hg on a group-IV site, in several hosts", "what_changes": "the host", "about": "These values are gathered from the members' own records, and the series may have further members that aren't given here. A pair of members is compared in the methods that have both. The methods disagree on it if two put it in opposite orders, each by more than any stated margin, and it's otherwise too close to tell if one is within that margin. Signs are counted likewise. A percentage is null where the mean size is within the margin. Agreement between methods doesn't show that they're right.", "quantities": [{"quantity": "the level above the valence band, in eV", "methods_and_checks": ["DFT, in supercells of 120 to 224 sites, with the screened hybrid HSE06, r²SCAN with 1/ε∞ of exact exchange (DD-r²SCAN), the middle-range hybrid HISS and plain r²SCAN. Each has its own band edges and its own curves, along the line between the two charges' minima. A small v is a vacancy. HSE06's levels passed their lab check, missing 55 measured ones, mostly in Si, Ge and GaN, by 0.13 eV on average (10% of the gap), while HISS's and r²SCAN's failed it. HSE06's differences within a host missed by 0.14 eV, nearly their own mean size, its only three in oxides were about 0.4 eV too shallow, and no gate oxide or silicon nitride was checked."], "members": [{"member": "Hg_Ge in germanium", "note": "Its own record has further notes.", "HSE06": 0.17, "DD-r²SCAN": 0.17, "HISS": 0.19, "r²SCAN": 0.11}, {"member": "Hg_Si in SiGe, ordered as zinc blende (the real alloy is random)", "note": "Its own record has further notes.", "DD-r²SCAN": 0.34, "HISS": 0.45, "r²SCAN": 0.26}, {"member": "Hg_Si in 4H-SiC", "note": "It lies on the hexagonal site of Si. Its own record has further notes.", "HSE06": 1.05, "DD-r²SCAN": 1.22, "HISS": 1.29, "r²SCAN": 0.79}, {"member": "Hg_C in diamond", "note": "Its own record has further notes.", "HSE06": 2.74, "DD-r²SCAN": 2.93, "HISS": 3.09, "r²SCAN": 2.34}]}, {"quantity": "the mean of the two charges' relaxation energies, in eV", "methods_and_checks": ["DFT, in supercells of 120 to 224 sites, with the screened hybrid HSE06, r²SCAN with 1/ε∞ of exact exchange (DD-r²SCAN), the middle-range hybrid HISS and plain r²SCAN. Each has its own band edges and its own curves, along the line between the two charges' minima. A small v is a vacancy. These missed their lab check: 20 in HSE06, mostly in GaN, were too large by 0.17 eV on average (53% of their mean), as an offset and not a factor, though changes within a host were good to 28%."], "members": [{"member": "Hg_Ge in germanium", "note": "Its own record has further notes."}, {"member": "Hg_Si in SiGe, ordered as zinc blende (the real alloy is random)", "note": "Its own record has further notes.", "DD-r²SCAN": 0.09, "HISS": 0.14}, {"member": "Hg_Si in 4H-SiC", "note": "It lies on the hexagonal site of Si. Its own record has further notes.", "HSE06": 0.28, "DD-r²SCAN": 0.3, "HISS": 0.34, "r²SCAN": 0.24}, {"member": "Hg_C in diamond", "note": "Its own record has further notes.", "HSE06": 0.14, "DD-r²SCAN": 0.14, "HISS": 0.15, "r²SCAN": 0.12}]}, {"quantity": "the classical barrier to capturing an electron, in eV, where the level is in the gap and the curves give one under 2.5", "methods_and_checks": ["DFT, in supercells of 120 to 224 sites, with the screened hybrid HSE06, r²SCAN with 1/ε∞ of exact exchange (DD-r²SCAN), the middle-range hybrid HISS and plain r²SCAN. Each has its own band edges and its own curves, along the line between the two charges' minima. A small v is a vacancy. These missed their lab check: half of 16 in HSE06 were 0.12 to 2.3 eV where the measured activation energy is under 0.09, so a high one doesn't show that the real capture is slow."], "members": [{"member": "Hg_Ge in germanium", "note": "Its own record has further notes. HSE06's and DD-r²SCAN's rest on an extended curve."}, {"member": "Hg_Si in SiGe, ordered as zinc blende (the real alloy is random)", "note": "Its own record has further notes. HSE06's is 0.9 to 1.5, by where the extension begins. DD-r²SCAN's and r²SCAN's rest on an extended curve. In HSE06 the range of the electron's barrier includes an extension from a point at which two orbitals seem to mix, which tends to be too high."}, {"member": "Hg_Si in 4H-SiC", "note": "It lies on the hexagonal site of Si. Its own record has further notes. HSE06's is over 2.5. HISS's and r²SCAN's rest on an extended curve."}, {"member": "Hg_C in diamond", "note": "Its own record has further notes. HSE06's is over 2.5."}]}, {"quantity": "the classical barrier to capturing a hole, in eV, where the level is in the gap and the curves give one under 2.5", "methods_and_checks": ["DFT, in supercells of 120 to 224 sites, with the screened hybrid HSE06, r²SCAN with 1/ε∞ of exact exchange (DD-r²SCAN), the middle-range hybrid HISS and plain r²SCAN. Each has its own band edges and its own curves, along the line between the two charges' minima. A small v is a vacancy. These missed their lab check: half of 16 in HSE06 were 0.12 to 2.3 eV where the measured activation energy is under 0.09, so a high one doesn't show that the real capture is slow."], "members": [{"member": "Hg_Ge in germanium", "note": "Its own record has further notes. HSE06's, DD-r²SCAN's, HISS's and r²SCAN's rest on an extended curve."}, {"member": "Hg_Si in SiGe, ordered as zinc blende (the real alloy is random)", "note": "Its own record has further notes. HSE06's is not found, as the level stops moving. DD-r²SCAN's, HISS's and r²SCAN's rest on an extended curve."}, {"member": "Hg_Si in 4H-SiC", "note": "It lies on the hexagonal site of Si. Its own record has further notes. HSE06's, DD-r²SCAN's, HISS's and r²SCAN's rest on an extended curve."}, {"member": "Hg_C in diamond", "note": "Its own record has further notes. HSE06's is over 2.5."}]}]}